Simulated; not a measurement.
{"formula": "La4MgTe7", "space_group": "Cm", "property": "band gap", "method": {"name": "HSE06, without phonons or spin–orbit coupling, but for the values that name the coupling", "program": "dft", "known_error": "In our tests on 27 semiconductors to which it gave under 1 eV, HSE06 missed the measured gap by 0.2 eV on average."}, "notes": ["HSE06's band edges were sought on its k-mesh, at points where the ground state's bands lie at or near their edges, and where its own levels pointed to a narrower gap. So a place that symmetry doesn't fix is usually taken from those bands, and is only rough.", "The change that spin–orbit coupling makes to the gap is from HSE06 made self-consistent with it.", "In our tests on 16 gaps under 4 eV, HSE06 with the coupling was 0.2 eV narrower than measured on average, and it can be 1 eV narrower in an ionic crystal.", "Coordinates of k are in the reciprocal axes of the conventional cell."], "caution": "The crystal's structure or ground state is in some doubt; see the notes after the results.", "values": {"band_gap_eV": 0.86, "gap_type": "indirect", "valence_top_at": "Γ", "conduction_bottom_at": "zone-boundary point k = (1, 0, 0)", "least_direct_gap_eV": 1.27, "least_direct_gap_at": "near k = (0.71, 0, −0.12)", "band_gap_with_spin_orbit_eV": 0.68, "least_direct_gap_with_spin_orbit_eV": 1.17}, "structure": {"cell": {"a": 14.666, "b": 4.437, "c": 13.21, "beta": 105.39}, "sites": [["La", "2a", 0, 0, 0], ["La", "2a", 0.1027, 0, 0.4503], ["La", "2a", 0.3085, 0, 0.2224], ["La", "2a", 0.6946, 0, 0.8117], ["Mg", "2a", 0.8714, 0, 0.5808], ["Te", "2a", 0.0287, 0, 0.7722], ["Te", "2a", 0.2691, 0, 0.6629], ["Te", "2a", 0.3359, 0, 0.9658], ["Te", "2a", 0.4631, 0, 0.4903], ["Te", "2a", 0.6614, 0, 0.0648], ["Te", "2a", 0.7305, 0, 0.3725], ["Te", "2a", 0.964, 0, 0.2241]], "relaxed_in": "r²SCAN+rVV10", "starting_structure": "a calculated one from the Alexandria database"}, "ground_state": {"method": "r²SCAN+rVV10", "program": "dft", "energy_above_hull_meV_per_atom": 63, "band_gap_eV": 0.65, "band_gap_with_spin_orbit_eV": 0.5, "magnetic_order": "none"}, "notes_on_the_results": {"notes": ["The remaining notes are on the crystal's structure and ground state.", "The crystal's relaxation moved far from the starting structure."]}, "run_times": {"this_property": ["HSE06 single point with band energies (12 atoms, 40 k-points, bands at 3 k-points): 25 s on 32 vCPUs (AMD EPYC).", "HSE06 single point with band energies (12 atoms, 15 k-points, bands at 3 k-points): 26 s on 16 vCPUs (AMD EPYC).", "HSE06+SOC single point with band energies (12 atoms, 15 k-points, bands at 3 k-points): 1.8 min on 32 vCPUs (AMD EPYC).", "Together these used 77 vCPU-minutes."]}}